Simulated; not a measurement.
{"formula": "ScSb3Te6", "space_group": "R-3m", "property": "point defect", "of": {"defect": "Zr on Sc's site"}, "method": {"name": "HSE06 supercell at one k-point, with the atoms relaxed from where r²SCAN+rVV10 left them after a search in PBEsol, and corrected for its size, with r²SCAN+rVV10's changes of energy in a larger supercell of 120 atoms", "program": "VASP 6.6.1, with our DFT code for the band gap and the permittivities, and pydefect 0.10.1 for the correction", "known_error": "Twenty donors' levels were 0.13 eV from measured ones on average, but the eight deeper than 0.1 eV were 0.3 off and the worst 1.2; those tests had no larger supercell and no relaxation in the hybrid."}, "notes": ["Charges from +1 to −1 were calculated, in a supercell of 60 atoms whose images lie 11.5 Å apart. There, at one mean-value k-point, away from Γ, VASP relaxed ten defect structures with PBEsol, and then, with r²SCAN+rVV10, the best at each charge that the defect held. A relaxation stops, often at its first step in the second functional, once it is predicted to gain under 4 meV more in the first or 8 meV in the second, and that gain is counted. One that runs out of steps may have up to 50 meV left. The size correction (after Kumagai and Oba) uses a static permittivity of 17 to 76 by axis.", "Only the nearest neighbours are listed, so longer bonds may be left out.", "The remaining notes are on the crystal's structure and ground state.", "Without spin–orbit coupling, a narrow gap in r²SCAN+rVV10 of a compound of Sb, Te, Hg or Tl can be too wide as well as too narrow."], "values": {"host_band_gap_eV": 1.02, "stable_charges": [1, 0], "further_charges_may_be_stable": true, "transition_levels": [{"charges": "+1/0", "above_valence_band_eV": 0.83, "below_conduction_band_eV": 0.2}], "capture_of_a_carrier": {"charge_before": 0, "captures": "hole", "zero_phonon_line_eV": 0.83, "relaxation_energy_eV": 0.1, "mean_phonon_energy_meV": null, "huang_rhys_factor": null, "classical_barrier_to_nonradiative_capture_eV": null, "emission_peak_if_radiative_eV": 0.72, "emission_width_at_300_K_eV": 0.17}}, "structure": {"cell": {"a": 8.486, "c": 31.159}, "sites": [["Sc", "6c", 0, 0, 0.3897], ["Sb", "18h", 0.166, 0.834, 0.9348], ["Te", "3a", 0, 0, 0], ["Te", "6c", 0, 0, 0.2133], ["Te", "9e", 0.5, 0, 0], ["Te", "18h", 0.1575, 0.8425, 0.5524]], "relaxed_in": "r²SCAN+rVV10", "starting_structure": "an ordered model of a disordered alloy, made by putting other elements into a structure from the Materials Project or the Crystallography Open Database and relaxing it with the learned potential PET-OMat"}, "ground_state": {"method": "r²SCAN+rVV10", "program": "our DFT code", "energy_above_hull_meV_per_atom": 8, "magnetic_order": "none"}, "notes_on_the_results": {"notes": ["VASP then relaxed the perfect cell and two of the defect's structures in HSE06, on the same lattice but without dispersion forces. The perfect cell's atoms moved by up to 0.07 Å, which gained 0.12 eV, and the defect's structures were given the same moves beforehand. The valence-band top is the perfect cell's highest level, moved by r²SCAN's step from its k-point to the true top. The gap of 1.02 eV is HSE06's by our DFT code on r²SCAN's structure, plus the 0.04 eV by which relaxing widened it at the cell's k-point. These values leave out spin–orbit coupling, which narrows the ground state's gap by 0.08 eV.", "With r²SCAN+rVV10, VASP also relaxed the states that are stable or nearly so in a larger supercell, of 120 atoms whose images lie 16.6 Å apart, and corrected them likewise. That changed their energies by 0.00 eV at +1 and +0.03 eV at 0. HSE06 wasn't run in that cell, and its energies at those charges are given the same changes.", "As the Fermi level rises through the gap, the defect's charge goes from +1 to 0. (+1/0) lies 0.83 eV above the valence-band top and 0.20 eV below the conduction-band bottom. No negative state was found to be stable in the gap.", "Counting from the valence-band top, the study from r²SCAN+rVV10's energies, in HSE06's gap of 0.98 eV on r²SCAN's structure, has (+1/0) at 0.92 eV.", "At a charge of +1, it has 6 Te at 2.88 to 2.98 Å, where Sc had 6 Te at 2.93 to 3.00 Å. At a charge of 0, with one unpaired electron and 56% of the atoms' spin on one Zr, it has 6 Te at 2.90 to 3.02 Å, where Sc had 6 Te at 2.93 to 3.00 Å.", "The defect's own relaxation in HSE06 gained 0.00 eV at +1 and 0.02 eV at 0.", "At a charge of 0 the defect can capture a hole from the valence-band top, which frees 0.83 eV. The atoms then move, by 1.7 amu^½ Å in mass-weighted distance, and give 0.10 eV to phonons, so the emission peaks at 0.72 eV. Of that relaxation, 0.05 eV is the correction for the cell's size, mostly for the ions' polarisation beyond it. The motion and its forces are only those within the cell. They relax too little within the cell for the phonons' energy to be told from noise, but by a classical estimate the band is 0.17 eV wide at half its height at 300 K. As it came, that energy is 16 meV, for a Huang–Rhys factor of 6.2, which is only for information. The two states' parabolas cross 1.3 eV up, which is the classical barrier to capture without light. Any error in HSE06's gap passes into these energies. With so little relaxation the barrier can't be told from noise either. In our one test, HSE06 put the emission of C in GaN 0.6 eV too low.", "Where Zr has a partly filled d or f shell, its levels are less sure, since its starting structures and spins are r²SCAN's, and a hybrid too can misplace such a shell. At a charge of −1 the extra electrons spread widely from each of the search's usual starting structures that settled in PBEsol, whose conduction band lies too low. So four distorted starting structures were relaxed again at a k-point where that band lies 0.21 eV higher. None gave a settled structure with those electrons localised in the gap. A DX centre isn't ruled out."]}, "run_times": {"this_property": ["Our DFT code, r²SCAN single point (20 atoms, 16 k-points): 10 s on 4 vCPUs (AMD EPYC).", "Our DFT code, r²SCAN single point (20 atoms, 108 k-points): 12 s on 16 vCPUs (AMD EPYC).", "Our DFT code, r²SCAN single point with band energies, 2 runs (20 atoms, 49 k-points): 12 s (bands at 19 k-points) and 15 s (bands at 39 k-points) on 16 vCPUs (AMD EPYC).", "Our DFT code, r²SCAN single point with band energies (20 atoms, 36 k-points, bands at 4 k-points): 14 s on 4 vCPUs (AMD EPYC).", "Our DFT code, HSE06 single point with band energies (20 atoms, 25 k-points, bands at 4 k-points): 2.4 min on 32 vCPUs (AMD EPYC).", "Our DFT code, r²SCAN DFPT Γ-point phonons, permittivity and Born charges with their ground state (20 atoms, 49 k-points, 196-point k-mesh for the density and further k-points of its own for the field's response): 9.3 min on 16 vCPUs (AMD EPYC).", "pydefect, finite-size charge corrections, 14 runs: 2 to 3 s each on 4 vCPUs, summing to 35 s.", "Its runs, timed or not, include those on the perfect crystal, and the semilocal search for the defect's structures."]}}